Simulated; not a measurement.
{"formula": "BaYCuTe2Se", "space_group": "Cmcm", "property": "point defect", "of": {"defect": "Te vacancy"}, "method": {"name": "HSE06 supercell at one k-point, with the atoms held where r²SCAN+rVV10 left them after a search in PBEsol, and corrected for its size", "program": "VASP 6.6.1, with our DFT code for the band gap and the permittivities, our DFT code for the step to the valence-band top, and pydefect 0.10.1 for the correction", "known_error": "Seven anion vacancies' levels were 0.5 eV from measured ones on average. Any check of this hybrid's levels against measurement, here or in the notes, used r²SCAN's step from the supercell's highest filled level to the valence-band top. None was repeated with the hybrid's own step, which is used here. That step is calculated in our DFT code, and is taken to be the same in VASP."}, "notes": ["Charges from +2 to 0 were calculated, in a supercell of 48 atoms whose images lie 9.8 Å apart. There, at one mean-value k-point, away from Γ, VASP relaxed six defect structures with PBEsol, and then, with r²SCAN+rVV10, the best at each charge that the defect held. A relaxation stops, often at its first step in the second functional, once it is predicted to gain under 4 meV more in the first or 8 meV in the second, and that gain is counted. One that runs out of steps may have up to 50 meV left. The size correction (after Kumagai and Oba) uses a static permittivity of 13.5 to 15.3 by axis.", "The remaining notes are on the crystal's structure and ground state.", "r²SCAN+rVV10 puts Cu's and Ag's filled d levels too high, so such a compound's gap is typically 0.6 to 1.1 eV too narrow, and can close.", "With spin–orbit coupling a gap in r²SCAN+rVV10 is usually too narrow, so it needn't be nearer the real one than the gap without."], "caution": "Some of these results are doubtful; see the notes after them.", "values": {"host_band_gap_eV": 1.27, "stable_charges": [2, 1, 0], "further_charges_may_be_stable": true, "transition_levels": [{"charges": "+2/+1", "above_valence_band_eV": 0.83, "below_conduction_band_eV": 0.44}, {"charges": "+1/0", "above_valence_band_eV": 0.94, "below_conduction_band_eV": 0.33}]}, "structure": {"cell": {"a": 4.327, "b": 14.663, "c": 10.849}, "sites": [["Ba", "4c", 0, 0.2693, 0.25], ["Y", "4a", 0, 0, 0], ["Cu", "4c", 0, 0.5293, 0.25], ["Te", "8f", 0, 0.3595, 0.5609], ["Se", "4c", 0, 0.9383, 0.25]], "relaxed_in": "r²SCAN+rVV10", "starting_structure": "a calculated one from the Open Quantum Materials Database"}, "ground_state": {"method": "r²SCAN+rVV10", "program": "our DFT code", "energy_above_hull_meV_per_atom": 0, "magnetic_order": "none"}, "notes_on_the_results": {"notes": ["VASP then ran HSE06 on three of the defect's structures and on the perfect cell, with the atoms held. Those are the states that were stable in r²SCAN or might become so, and the hybrid hasn't tested any other charge. The valence-band top is the perfect cell's highest level, moved by HSE06's own step from its k-point to the true top, and the gap of 1.3 eV is HSE06's by our DFT code. These values leave out spin–orbit coupling, which narrows the ground state's gap by 0.14 eV. The step from the perfect cell's highest filled level to the valence-band top is 0.35 eV, by two HSE06 runs in our DFT code on r²SCAN+rVV10's structures: the perfect supercell at its one k-point, and the crystal's own cell on a k-mesh. Having only one k-point shifts that level, usually downwards through the exact exchange, and counting the step from it cancels that error.", "As the Fermi level rises through the gap, the defect's charge goes from +2 to +1, then 0. (+2/+1) lies 0.83 eV above the valence-band top and 0.44 eV below the conduction-band bottom. (+1/0) lies 0.94 eV above the valence-band top and 0.33 eV below the conduction-band bottom. No negative state was found to be stable in the gap.", "Counting from the valence-band top, the study from r²SCAN+rVV10's energies, in the same gap, has (+2/+1) at 0.76 eV; (+1/0) at 0.83 eV.", "At a charge of +2, its nearest Cu (at first 2.62 Å away) moves about 0.7 Å outwards, and its 2 nearest Y (at first 3.06 Å away) move about 0.3 Å outwards. At a charge of +1, with one unpaired electron and 55% of the atoms' spin on two Y, its nearest Cu (at first 2.62 Å away) moves about 0.05 Å outwards, and its 2 nearest Y (at first 3.06 Å away) move about 0.1 Å outwards. At a charge of 0, its nearest Cu (at first 2.62 Å away) moves about 0.75 Å inwards, and its 2 nearest Y (at first 3.06 Å away) move about 0.05 Å inwards.", "No run was made at a negative charge, since the search stops where PBEsol shows no level of the defect's own for more electrons, so such a state isn't ruled out.", "The charge +1 is stable by only 0.05 eV, which is within this method's error, so it may not be stable at all."]}, "run_times": {"this_property": ["Our DFT code, r²SCAN single point, 2 runs (12 atoms): 13 s (48 k-points) and 18 s (120 k-points) on 4 vCPUs (AMD EPYC).", "Our DFT code, r²SCAN single point with band energies (12 atoms, 80 k-points, bands at 71 k-points): 13 s on 16 vCPUs (AMD EPYC).", "Our DFT code, r²SCAN single point with band energies (12 atoms, 80 k-points, bands at 15 k-points): 19 s on 4 vCPUs (AMD EPYC).", "Our DFT code, HSE06 single point with band energies (12 atoms, 60 k-points, bands at 2 k-points): 3.5 min on 16 vCPUs (Intel Xeon).", "Our DFT code, HSE06 single point (12 atoms, 60 k-points): 2.0 min on 16 vCPUs (Intel Xeon).", "Our DFT code, r²SCAN single point with band energies (12 atoms, 81 k-points, bands at 4 k-points): 17 s on 4 vCPUs (Intel Xeon).", "Our DFT code, r²SCAN DFPT Γ-point phonons, permittivity and Born charges with their ground state (12 atoms, 80 k-points, 240-point k-mesh for the density and further k-points of its own for the field's response): 2.9 min on 16 vCPUs (Intel Xeon).", "pydefect, finite-size charge corrections, 8 runs: 2 s each on 4 vCPUs, summing to 16 s.", "Our DFT code, HSE06 single point of the perfect supercell for the step to the valence-band top (48 atoms, 1 k-point): 64 s on 16 vCPUs (Intel Xeon).", "Our DFT code, HSE06 single point with band edges for the step to the valence-band top (12 atoms, 72 k-points): 70 s on 16 vCPUs (Intel Xeon).", "Its runs, timed or not, include those on the perfect crystal, and the semilocal search for the defect's structures."]}}